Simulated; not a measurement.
{"formula": "RhPt6Al", "space_group": "P4/mmm", "property": "magnetic moments under pressure", "method": {"name": "r²SCAN, from cells of slightly less and more volume with the shape and atoms relaxed, at 0 K", "program": "dft", "known_error": "In our tests of r²SCAN on three strongly magnetic metals, the net moment's fall with pressure was within 12% of the measured one in two of them, but three times too small in YFe₂, and in 29 crystals whose d ln m/d ln V was 1 or more, another meta-GGA found no magnetic order in half, and typically differed by a factor of two in the rest."}, "notes": ["The values leave out spin–orbit coupling.", "The remaining notes are on the crystal's structure and ground state.", "The magnetic orders were compared without spin–orbit coupling, which is strong on Rh, and can change which is lowest.", "r²SCAN can give a metal moments that are too large, or that the real one lacks, and can choose the wrong order."], "caution": "The crystal's structure or ground state is in some doubt; see the notes after the results.", "values": {"log_moment_slope_with_log_volume": 3.0, "hydrostatic_bulk_modulus_GPa": 251}, "structure": {"cell": {"a": 3.908, "c": 7.802}, "sites": [["Rh", "1a", 0, 0, 0], ["Pt", "1c", 0.5, 0.5, 0], ["Pt", "1d", 0.5, 0.5, 0.5], ["Pt", "4i", 0, 0.5, 0.2536], ["Al", "1b", 0, 0, 0.5]], "relaxed_in": "r²SCAN", "starting_structure": "a calculated one from the Alexandria database"}, "ground_state": {"method": "r²SCAN", "program": "dft", "energy_above_hull_meV_per_atom": 38, "magnetic_order": "ferromagnetic", "kind_of_order_is_decided_in_this_method": false}, "notes_on_the_results": {"notes": ["With 2% less and more volume (steps of 0.02 in ln V), and the shape and atoms relaxed, in the same magnetic order, the pressure changes by +5.28 and −4.75 GPa, which is a bulk modulus of 251 GPa. Each 1% of volume changes a by 0.33% and c by 0.34%.", "The integral of the spin density's size, which is 0.33 μB per atom, changes by −6.15% when squeezed and by +5.86% when stretched, so d ln m/d ln V is 3.00. The net moment changes by −0.137 and +0.130 μB per formula unit.", "The remaining notes are on the crystal's structure and ground state.", "The magnetic order is undecided, since the lowest states are too close to rank with confidence."]}, "run_times": {"this_property": ["r²SCAN relaxation in a fixed cell, 7 runs (8 atoms, 810 k-points, spin-polarised): from 11 s to 18 s (both of those: 1 step) on 16 vCPUs (AMD EPYC), summing to 92 s."]}}